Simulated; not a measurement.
{"formula": "Y2Ir4AlSn3", "space_group": "P-4m2", "property": "Mössbauer parameters", "of": {"nucleus": "119Sn"}, "method": {"name": "r²SCAN", "program": "dft", "known_error": "In our tests its isomer shifts missed 27 measured ones by 0.12 mm/s on average, and its splittings were typically a quarter off, and too large for tin(II)."}, "notes": ["The parameters are for atoms at rest. Velocities are for the γ ray of 23.87 keV. The splitting has the sign of eQVzz, for the excited level's tabulated quadrupole moment Q of −132 mb (Stone, IAEA, INDC(NDS)-0833, 2021). A site's number counts its element's sites in the structure's order.", "The isomer shift is against CaSnO₃ or SnO₂, from the density at the nucleus by a straight line that is fitted to the measured shifts of 27 sites. How well it ranks similar crystals hasn't been tested.", "Spin–orbit coupling is left out, which can move the gradients at and beside Ir and Sn. In our tests it moved some heavy elements' by next to nothing, and Bi's in Bi₂Se₃ by over half."], "structure": {"cell": {"a": 4.286, "c": 11.014}, "sites": [["Y", "2g", 0, 0.5, 0.2503], ["Ir", "1a", 0, 0, 0], ["Ir", "1b", 0.5, 0.5, 0], ["Ir", "2g", 0, 0.5, 0.6326], ["Al", "1c", 0.5, 0.5, 0.5], ["Sn", "1d", 0, 0, 0.5], ["Sn", "2g", 0, 0.5, 0.8656]], "relaxed_in": "r²SCAN", "starting_structure": "a guess, made by putting other elements into a known structure and scaling its cell"}, "values": {"sites": {"Sn1": {"isomer_shift_mm_per_s": 1.39, "quadrupole_splitting_mm_per_s": 0.25, "Vzz_1e21_V_per_m2": -3.01, "asymmetry": 0, "Vzz_axis": "along c"}, "Sn2": {"isomer_shift_mm_per_s": 1.42, "quadrupole_splitting_mm_per_s": 0.67, "Vzz_1e21_V_per_m2": -8.14, "asymmetry": 0.01, "Vzz_axis": "along c (towards a neighbouring Ir)"}}, "mean_isomer_shift_mm_per_s": 1.41}, "ground_state": {"method": "r²SCAN", "program": "dft", "energy_above_hull_meV_per_atom": 161, "magnetic_order": "none"}, "notes_on_the_results": {"notes": ["By Löwdin's projections, Sn1's valence shell holds 1.24 s and 2.77 p electrons, of which the p orbital along the axis of Vzz holds 0.99 electrons, and the two across it 0.89 each on average; Sn2's valence shell holds 1.34 s and 2.96 p electrons, of which the p orbital along the axis of Vzz holds 0.99 electrons, and the two across it 0.98 each on average. These counts move charge from anions to cations, so they compare only between sites with like neighbours, and to about 0.03 electron. In our tests an imbalance of under 0.2 electron followed the gradient poorly. In a few test crystals an s electron was worth about +3.6 mm/s of shift, and a p electron −0.4."]}, "run_times": {"this_property": ["r²SCAN single point with electric field gradients, 2 runs (10 atoms): 13 s (968 k-points) and 24 s (1,960 k-points) on 16 vCPUs (AMD EPYC).", "r²SCAN single point (10 atoms, 432 k-points): 34 s on 4 vCPUs (AMD EPYC).", "Together these used 12 vCPU-minutes."]}}